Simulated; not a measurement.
{"formula": "La6Ge2Bi", "space_group": "Immm", "property": "electric field gradients and quadrupole couplings", "method": {"name": "r²SCAN", "program": "dft", "known_error": "These runs use the DFT code's usual PAW data, as the ground state did."}, "notes": ["Spin–orbit coupling is left out, which can move the gradients at and beside Bi. In our tests it moved some heavy elements' by next to nothing, and Bi's in Bi₂Se₃ by over half.", "The gradients are those of the magnetic state, whose order, uneven filling of the orbitals or slight distortion can give a site a gradient or an asymmetry that the structure's symmetry forbids. Where it makes a site's atoms differ, the largest is given. An NQR line leaves out the hyperfine field of that order, which would split it."], "caution": "Some of these results are doubtful; see the notes after them.", "structure": {"cell": {"a": 9.89, "b": 10.329, "c": 11.237}, "sites": [["La", "8l", 0, 0.2924, 0.2392], ["La", "8m", 0.2088, 0, 0.1818], ["La", "8n", 0.281, 0.3057, 0], ["Ge", "4g", 0, 0.1247, 0], ["Ge", "4i", 0, 0, 0.3852], ["Bi", "2b", 0, 0.5, 0.5], ["Bi", "2d", 0.5, 0, 0.5]], "relaxed_in": "r²SCAN", "starting_structure": "a calculated one from the Alexandria database"}, "values": {"sites": {"La1": {"Vzz_1e21_V_per_m2": 10.2, "asymmetry": 0.27, "isotope": "139La", "quadrupole_coupling_size_MHz": 50.6, "highest_NQR_line_MHz": 10.8}, "La2": {"Vzz_1e21_V_per_m2": -9.09, "asymmetry": 0.93, "isotope": "139La", "quadrupole_coupling_size_MHz": 45.3, "highest_NQR_line_MHz": 8.8}, "La3": {"Vzz_1e21_V_per_m2": -11.9, "asymmetry": 0.04, "isotope": "139La", "quadrupole_coupling_size_MHz": 59.1, "highest_NQR_line_MHz": 12.7}, "Ge1": {"Vzz_1e21_V_per_m2": 9.26, "asymmetry": 0.1, "isotope": "73Ge", "quadrupole_coupling_size_MHz": 43.9, "highest_NQR_line_MHz": 7.31}, "Ge2": {"Vzz_1e21_V_per_m2": 7.61, "asymmetry": 0.74, "isotope": "73Ge", "quadrupole_coupling_size_MHz": 36.1, "highest_NQR_line_MHz": 5.74}, "Bi1": {"Vzz_1e21_V_per_m2": 19.3, "asymmetry": 0.08, "Vzz_axis": "along b", "isotope": "209Bi", "quadrupole_coupling_size_MHz": 197, "highest_NQR_line_MHz": 32.8}, "Bi2": {"Vzz_1e21_V_per_m2": -17.6, "asymmetry": 0.64, "Vzz_axis": "along b", "isotope": "209Bi", "quadrupole_coupling_size_MHz": 179, "highest_NQR_line_MHz": 28.9}}}, "ground_state": {"method": "r²SCAN", "program": "dft", "energy_above_hull_meV_per_atom": 94, "magnetic_order": "ferromagnetic", "kind_of_order_is_decided_in_this_method": false}, "notes_on_the_results": {"notes": ["The gradients are for atoms at rest. Vzz is the tensor's principal value of largest size. A coupling is the size of eQVzz/h, for the isotope's tabulated quadrupole moment Q (Stone, IAEA, INDC(NDS)-0833, 2021, and for Bi arXiv:2503.19488). A site's number counts its element's sites in the structure's order.", "By Löwdin's projections in the DFT code, Bi1's p orbital along the axis of Vzz holds 1.21 electrons, and the two across it 1.25 each on average; Bi2's p orbital along the axis of Vzz holds 1.22 electrons, and the two across it 1.23 each on average. These counts move charge from anions to cations, so they compare only between sites with like neighbours, and to about 0.03 electron. In our tests an imbalance of under 0.2 electron followed the gradient poorly.", "At La1, La2, La3, Ge1 and Ge2, a coarser mesh of k-points may change the gradient by up to a quarter, or by 0.04 × 10²¹ V/m² where it is small.", "Where the asymmetry is near 1, Vzz's sign and axis say little.", "The remaining notes are on the crystal's structure and ground state.", "The magnetic order is undecided, since the lowest states are too close to rank with confidence. DFT often gives a metal weak moments that the real one lacks, so this one's may not be real."]}, "run_times": {"this_property": ["r²SCAN single point with electric field gradients (18 atoms, 7×7×7 k-mesh, spin-polarised): 8.4 min on 16 vCPUs (Intel Xeon).", "r²SCAN single point with electric field gradients on a coarser k-mesh as a check (18 atoms, 192 k-points, spin-polarised): 3.7 min on 16 vCPUs (Intel Xeon).", "r²SCAN single point, 2 runs (18 atoms, 192 k-points, spin-polarised): 2.9 to 3.9 min each on 16 vCPUs (Intel Xeon).", "Together these used 5.0 vCPU-hours."]}}